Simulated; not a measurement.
{"formula": "Cs2NiCrS4", "space_group": "Fddd", "property": "Bader charges", "method": {"name": "r²SCAN+rVV10, with Bader's analysis of the density", "program": "our DFT code", "known_error": "In our tests on over 100 crystals, our DFT code's and VASP's mean charges of an element differed by 0.01 e in the median, and by about 0.3 e at most, in perchlorates, where our DFT code's match a calculation with all the electrons."}, "notes": ["A Bader charge is not an oxidation state: in a salt it's usually smaller, and in an alloy it also counts how the atoms share the space.", "Our own script averages the atoms' charges, and gives any maximum of the density on a bond between two like atoms of a non-metal or metalloid to those atoms.", "The remaining notes are on the crystal's structure and ground state.", "r²SCAN's large moments can open a gap in a chalcogenide or pnictide of Fe, Co or Ni that is really a metal, as FeSe is, though a real gap may also be over twice as wide.", "r²SCAN+rVV10 can choose the wrong magnetic order, or give one to a crystal that really has none."], "values": {"mean_charges_e": {"Cs": 0.82, "Ni": 0.48, "Cr": 1.28, "S": -0.85}, "mean_basin_volumes_Å3": {"Cs": 36.4, "Ni": 12.6, "Cr": 9.9, "S": 30.7}}, "structure": {"origin_choice": 2, "cell": {"a": 5.221, "b": 13.986, "c": 23.861}, "sites": [["Cs", "16g", 0.125, 0.125, 0.4469], ["Ni", "8a", 0.125, 0.125, 0.125], ["Cr", "8b", 0.125, 0.125, 0.625], ["S", "32h", 0.1139, 0.2876, 0.9258]], "relaxed_in": "r²SCAN+rVV10", "starting_structure": "a calculated one from the Alexandria database"}, "ground_state": {"method": "r²SCAN+rVV10", "program": "our DFT code", "energy_above_hull_meV_per_atom": 40, "magnetic_order": "ferrimagnetic"}, "run_times": {"this_property": ["Our DFT code, r²SCAN+rVV10 single point with Bader charges (16 atoms, 160 k-points, spin-polarised): 2.5 min on 16 vCPUs (Intel Xeon)."]}}